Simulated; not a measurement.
{"formula": "ZrIn3", "space_group": "I4/mmm", "property": "dilute substitutional solute", "of": {"solute": "Cu"}, "method": {"name": "r²SCAN supercell, relaxed in a fixed cell and corrected for its strain", "program": "our DFT code", "known_error": "In pure non-magnetic metals, plain r²SCAN missed 22 measured heats of solution by 0.13 eV on average and up to 0.5, 32 changes of volume by 0.6 Å³ and up to 3.8, with transition metals' the worst, and 18 bindings with a vacancy by 0.07 eV and up to 0.2, and all three heats at saturation were 0.3 to 0.7 eV too high; no compound was checked."}, "notes": ["One atom of Cu took the place of one of In or Zr in a supercell of 48 atoms that repeats every 10.3 Å, and the atoms were relaxed in the fixed cell. Each of three unlike sites was calculated.", "An element's sites are numbered in the order in which the structure lists them."], "caution": "Some of these results are doubtful; see the notes after them.", "values": {"replaces": "In", "site": ["In", "4d", 0, 0.5, 0.25], "heat_of_solution_from_its_element_eV": 0.78, "chemical_potential_of_the_replaced_atom_for_that_heat_from_its_element_eV": -0.13, "heat_of_solution_at_saturation_eV": 0.91, "change_of_volume_Å3_per_solute_atom": -8.3}, "structure": {"cell": {"a": 4.255, "c": 9.888}, "sites": [["Zr", "2a", 0, 0, 0], ["In", "2b", 0, 0, 0.5], ["In", "4d", 0, 0.5, 0.25]], "relaxed_in": "r²SCAN", "starting_structure": "a calculated one from the Materials Project"}, "ground_state": {"method": "r²SCAN", "program": "our DFT code", "energy_above_hull_meV_per_atom": 0, "magnetic_order": "none"}, "repeats": [{"of": "a solute", "report": ["Cu as a solute, by VASP in r²SCAN, with the atoms where our DFT code left them, and our DFT code's values in brackets: its heat of solution is 0.77 eV (0.78), its heat at saturation is 0.90 eV (0.91) and it changes the volume by −8.5 Å³ (−8.3).", "Only the sites that gave those values were repeated. The repeat keeps the first calculation's atoms and supercell, so it doesn't show whether a lower form was missed, or test the supercell's size. It takes the first calculation's corrections for finer k-points and for the cell's swelling, its bulk modulus, and its chemical potentials as counted from the elements."], "run_times": {"this_calculation": ["Our DFT code, r²SCAN single point (4 atoms, 216 k-points): 10 s on 4 vCPUs (AMD EPYC)."]}}], "notes_on_the_results": {"notes": ["Its heat of solution on In2 is 0.78 eV, counted from fcc Cu (space group Fm-3m). That is for the growth of the host that favours the solute most, with a chemical potential, counted from the element at 0 K, of −0.13 eV for In, in equilibrium with solid Zr₂In₅ (structure by analogy). The heat would be 1.12 eV on In1 and 1.31 eV on Zr, in the growth that favours each. So those differences needn't be site preferences. The Cu prefers the site of In2 to that of Zr by 0.74 eV where the host is grown poorest in In, and the site of In2 to that of Zr by 0.46 eV where it is poorest in Zr. At saturation the heat on In2 is 0.91 eV, with chemical potentials, counted from the elements at 0 K, of −0.08 eV for Cu and −0.08 eV for In, in equilibrium with solid Zr₂CuIn₅ (structure by analogy). That heat depends on how stable solid Zr₂CuIn₅ really is, for which only a predicted structure was used. The higher the heat at saturation, the less dissolves.", "With the Cu on In2, relaxing moves the nearest atoms: 8 In by 0.15 Å inwards on average; 4 Zr by 0.02 Å outwards. The Cu ends 0.03 Å off the site, and as nearest neighbours has 8 In at 2.83 to 3.17 Å and 4 Zr at 3.26 to 3.31 Å. By the cell's stress and the host's bulk modulus, each atom of Cu would shrink the crystal by 8.3 Å³, or 37% of a mean atom's volume. For the fixed cell's strain, 0.01 eV has been taken off its energy there. The Cu has next to no moment.", "On In1 the Cu would change the volume by −7.8 Å³, and has 4 Zr at 3.00 Å and 8 In at 3.16 Å. On Zr it would change the volume by +1.0 Å³, ends 0.88 Å off the site, and has 8 In at 2.75 to 2.96 Å.", "No site between the atoms was calculated. Each cell was relaxed again after the Cu had been pushed 0.3 Å off its place, so that no symmetry could hold it. That lowered the cell's energy by 0.20 eV for the lone Cu on Zr, and the results above are for that form. A lower form may still have been missed. Zero-point motion and the entropy of vibrations are left out.", "The remaining notes are on the crystal's structure and ground state.", "Only estimates put some other structures of this formula higher, so one may still be lower. They rest partly on a stored DFT result in ABINIT's r²SCAN, shifted by a fit to the scale of our DFT code's r²SCAN, and partly on a structure that a learned potential relaxed, and DFT didn't."]}, "run_times": {"this_property": ["Our DFT code, r²SCAN single point, 13 runs: from 19 s (4 atoms, 1,800 k-points) to 5.2 min (48 atoms, 150 k-points) on 16 vCPUs (AMD EPYC), summing to 26 min.", "Our DFT code, r²SCAN relaxation in a fixed cell, 11 runs (48 atoms, 18 k-points): from 25 s (4 steps) to 81 s (7 steps) on 16 vCPUs (AMD EPYC), summing to 9.7 min.", "Its runs, timed or not, include those on the perfect crystal, but not any shared ones behind its elements' energies and its competing phases."]}}